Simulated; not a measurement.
{"formula": "RbAuPSeS2", "space_group": "C2/m", "property": "spin–orbit splittings at the band edges", "method": {"name": "r²SCAN with spin–orbit coupling", "program": "dft", "known_error": "In our tests on 11 semiconductors with no atom heavier than tellurium, r²SCAN's split-off energies were typically 5% under the measured ones (in Carrier and Wei, arXiv:cond-mat/0403409), while its gaps are usually too narrow, and its spin splittings have had only one test against measurement (Sakano et al., arXiv:1205.3005)."}, "notes": ["The bands, and so the gap, were made self-consistent with spin–orbit coupling, with no atom moved.", "The crystal has an inversion, which with time reversal keeps every level twofold, so no band's spins are split.", "Coordinates of k are in the reciprocal axes of the conventional cell.", "The remaining notes are on the crystal's structure and ground state.", "The gap in r²SCAN+rVV10 is typically 20 to 30% too narrow, by our tests."], "values": {"r²SCAN_gap_without_the_coupling_eV": 1.73, "r²SCAN_gap_with_the_coupling_eV": 1.66, "valence_top_at": "zone-boundary point k = (0, 0, 0.5)", "conduction_bottom_at": "near k = (0.28, 0, −0.55)", "valence_spin_splitting_meV": 0, "valence_spin_splitting_coefficient_α_eV_Å": 0, "conduction_spin_splitting_meV": 0, "conduction_spin_splitting_coefficient_α_eV_Å": 0}, "structure": {"cell": {"a": 12.237, "b": 6.999, "c": 7.922, "beta": 114.25}, "sites": [["Rb", "4i", 0.2048, 0, 0.7204], ["Au", "4g", 0, 0.2506, 0], ["P", "4i", 0.4709, 0, 0.3447], ["Se", "4i", 0.2799, 0, 0.2034], ["S", "8j", 0.056, 0.2546, 0.315]], "relaxed_in": "r²SCAN+rVV10", "starting_structure": "a calculated one from the Open Quantum Materials Database"}, "ground_state": {"method": "r²SCAN+rVV10", "program": "dft", "energy_above_hull_meV_per_atom": 2, "magnetic_order": "none"}, "notes_on_the_results": {"notes": ["Without the coupling, neither edge is a threefold level that lies clear of the other bands, so no split-off energy is given."]}, "run_times": {"this_property": ["r²SCAN single point, 2 runs (12 atoms): 15 s (30 k-points) and 34 s (135 k-points) on 4 vCPUs (Intel Xeon).", "r²SCAN single point with band energies (12 atoms, 30 k-points, bands at 75 k-points): 30 s on 16 vCPUs (Intel Xeon).", "r²SCAN single point with band energies (12 atoms, 30 k-points, bands at 28 k-points): 20 s on 4 vCPUs (Intel Xeon).", "r²SCAN+SOC single point with band energies (12 atoms, 30 k-points, with a search for the band edges over many further k-points): 19 s on 16 vCPUs (Intel Xeon).", "Together these used 18 vCPU-minutes."]}}